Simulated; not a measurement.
{"formula": "Sc3PtZn3Si2", "space_group": "P-62m", "property": "relaxed structure and formation energy", "method": {"name": "r²SCAN", "program": "dft", "known_error": "On alloys and other crystals with few anions or none in our tests, it missed measured formation enthalpies by 0.05 eV per atom and volumes by 1.5% on average. Its competing phases and elements may have used one too. Put on one zero, their energies agreed within 0.13 meV per atom in nine of ten, but about one magnetic run in fifty ended in another state."}, "notes": ["A learned potential took the relaxation's first steps, and DFT finished it. No distortion of lower symmetry was looked for, except any that an order of spins or orbitals brings, so the crystal may be unstable against one.", "The values with spin–orbit coupling rest on a further run, with no atom moved. All the others leave it out.", "The hull is built from a list of measured and predicted phases of these elements, in the same method. Most of those were relaxed by a learned potential and then loosely by DFT, which in a few left the potential's cell as it was.", "In our tests the cohesive energies of 22 transition metals missed by 0.4 eV per atom on average, and a compound carries its elements' errors in proportion.", "The states at the Fermi level are averaged over about 0.1 eV.", "The formation energy is relative to hcp Sc (ferromagnetic in r²SCAN, unlike the real metal; the moments lower that metal by about 40 meV per Sc atom), fcc Pt, hcp Zn and diamond Si.", "Our list of phases has no other structure of this formula, so none was compared."], "structure": {"cell": {"a": 6.561, "c": 4.056}, "sites": [["Sc", "3f", 0.4181, 0, 0], ["Pt", "1a", 0, 0, 0], ["Zn", "3g", 0.752, 0, 0.5], ["Si", "2d", "1/3", "2/3", 0.5]], "relaxed_in": "r²SCAN", "before_relaxation": {"source": "a guess, made by putting other elements into another crystal's structure, and relaxing or resizing it with learned potentials", "space_group": "P-62m", "cell": {"a": 6.543, "c": 4.08}, "sites": [["Sc", "3f", 0.4176, 0, 0], ["Pt", "1a", 0, 0, 0], ["Zn", "3g", 0.7548, 0, 0.5], ["Si", "2d", "1/3", "2/3", 0.5]]}}, "values": {"formation_energy_eV_per_atom": -0.81, "energy_above_hull_meV_per_atom": 0, "cohesive_energy_eV_per_atom": 4.31, "band_gap_eV": 0.0, "states_at_fermi_level_per_eV_per_atom": 0.37, "unenhanced_sommerfeld_coefficient_mJ_per_K2_per_mol_of_atoms": 0.88, "density_g_per_cm3": 6.39, "volume_Å3_per_atom": 16.8, "magnetic_order": "none", "formation_energy_with_spin_orbit_eV_per_atom": -0.807, "band_gap_with_spin_orbit_eV": 0.0, "states_at_fermi_level_with_spin_orbit_per_eV_per_atom": 0.38, "dimensions_of_bonding": 3, "is_polar": false, "nearest_neighbours_Å": {"Zn–Si": 2.51, "Pt–Zn": 2.6, "Sc–Pt": 2.74}, "neighbours": {"Sc": "1 Pt at 2.74 Å, 4 Si at 2.83 Å, 6 Zn (2 at 2.99 and 4 at 3.13 Å) and 4 Sc at 3.41 Å", "Pt": "6 Zn at 2.60 Å and 3 Sc at 2.74 Å", "Zn": "2 Si at 2.51 Å, 2 Pt at 2.60 Å, 2 Zn at 2.82 Å and 6 Sc (2 at 2.99 and 4 at 3.13 Å)", "Si": "3 Zn at 2.51 Å and 6 Sc at 2.83 Å"}, "shortest_distances_of_other_pairs_Å": {"Si–Si": 3.79}, "lowest_mixture_of_other_formulas": [{"formula": "Sc3Zn4Si2", "space_group": "P-62m", "share_of_atoms": 0.667, "formation_energy_eV_per_atom": -0.606, "structure_is_by_analogy": true}, {"formula": "ScPtSi", "space_group": "Pnma", "share_of_atoms": 0.222, "formation_energy_eV_per_atom": -1.272, "structure_is_from": "the Materials Project"}, {"formula": "ScPtZn", "space_group": "Cmcm", "share_of_atoms": 0.111, "formation_energy_eV_per_atom": -1.015, "structure_is_from": "the Materials Project"}], "energy_above_that_mixture_meV_per_atom": -11}, "notes_on_the_results": {"notes": ["The relaxed crystal is itself among the listed phases, one built by analogy with a form of Sc₃PtAl₃Si₂.", "No lower state came from starting with parallel spins."]}, "run_times": {"relaxation_and_ground_state": ["The learned potential PET-MAD, first guess at the structure, which DFT may not use (9 atoms): 13 s on 4 vCPUs (AMD EPYC).", "r²SCAN single point, 5 runs (9 atoms): from 9 s (243 k-points, light settings) to 19 s (768 k-points) on 4 vCPUs (AMD EPYC), summing to 75 s.", "r²SCAN relaxation (9 atoms, 324 k-points, 6 steps): 23 s on 4 vCPUs (AMD EPYC).", "r²SCAN relaxation (9 atoms, 768 k-points, 5 steps): 16 s on 16 vCPUs (AMD EPYC).", "r²SCAN single point with band energies (9 atoms, 360 k-points, bands at 134 k-points): 29 s on 4 vCPUs (AMD EPYC).", "r²SCAN single point with density of states (9 atoms, 175 k-points, 1,400-point k-mesh for the density of states): 19 s on 4 vCPUs (AMD EPYC).", "r²SCAN+SOC single point with density of states (9 atoms, 175 k-points, 1,400-point k-mesh for the density of states): 24 s on 16 vCPUs (AMD EPYC).", "Together these used 21 vCPU-minutes."]}}